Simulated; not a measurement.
{"material": "amorphous Ga₁₉Se₈₁", "family": "selector and phase-change alloys", "design": {"base": "Se", "second": "Ga", "second_percent": 19, "third": null, "third_percent": 0, "fourth": null, "fourth_percent": 0}, "nominal_atomic_percent": {"Ga": 19.0, "Se": 81.0}, "method": "One cell of this glass. A learned potential (a NEP) made a melt of about 100 atoms at 1400 K. The DFT code then cooled it on r²SCAN+rVV10's own forces, from 1200 to 300 K at 14 K/ps under 0.3 GPa, at Γ, with large-core PAW datasets, a cutoff of 300 eV, a smearing of 0.15 eV, steps of 10 fs and a loose convergence of the electrons. It then relaxed the atoms and the volume at 0 K, with its usual datasets. One cell's values scatter about the glass's. The load was chosen to bring six trial glasses near their measured densities when a learned potential cooled them. So fast a quench leaves more disorder than a real glass has, and the composition may really crystallise or unmix. The DFT code calculated the cells in r²SCAN+rVV10 at Γ, without spin. A cell counts as relaxed if no force is over 0.15 eV/Å. A learned potential proposes how the ions follow a strain or a field, and directions in which it slides are pinned. That can leave one cell's modulus a fifth too high. The moduli are Voigt's averages, an upper bound. Neighbours are counted within 0.4 Å of the sum of their covalent radii but not across four-membered rings, and their means are over the atoms. The mean bond length averages each kind of bond's median. The formation energy is from the elements' crystals, in the same build and at the same cutoff but on their own k-meshes, with no correction. The electrons' responses are plain r²SCAN's. ε∞ and the Born charges are by perturbation theory, on a shifted 2×2×2 mesh. The spectrum is the DFT code's, of independent electrons on a 2×2×2 mesh, with the empty bands raised by HSE06's shift. Tauc's line is fitted where α is 100,000 to 400,000 per cm. The index is at 1550 nm, from that spectrum alone. The index leaves out the defects' absorption, below the Tauc gap or under 0.25 eV in r²SCAN. From that cut up to the foot of the range of Tauc's fit, or to 0.2 eV above the cut if that is higher, ε₂ is capped by a curve of Tauc's form, (1 − cut/E)², which is scaled to meet the spectrum there, so that ε₂ falls to zero with no step. That shape is a choice. The cut, and the share of ε₂ that the cap keeps, are the whole glass's. A nearly gapless cell's index can be a fifth from the others'. In plain r²SCAN this cell's gap is 0.81 eV at Γ, but 0.74 eV on the spectrum's mesh, so a gap at Γ overstates its band gap.", "check_against_measurements": "None of these values has been checked against measurements.", "atoms_in_the_cell": {"Ga": 20, "Se": 83}, "density_g_per_cm3": 4.461, "youngs_modulus_gpa": null, "mean_coordination": 2.66, "mean_bond_length_angstrom": 2.407, "formation_energy_ev_per_atom": -0.222, "static_dielectric_constant": 11.034, "refractive_index": 2.728, "tauc_gap_ev": 1.288, "bulk_modulus_gpa": null, "shear_modulus_gpa": null, "electronic_dielectric_constant": 7.647, "hse06_gap_between_levels_at_gamma_ev": 1.311, "failures": [], "structure_relaxed_by_dft": {"cubic_cell_side_angstrom": 14.357, "positions_angstrom": {"Ga": [[12.13, 1.975, 12.042], [7.704, 3.881, 1.123], [9.122, 8.769, 7.213], [12.591, 8.941, 6.116], [1.042, 9.338, 8.062], [9.1, 13.944, 11.623], [5.715, 0.967, 10.372], [6.034, 12.646, 13.331], [14.353, 12.468, 7.878], [7.278, 0.317, 7.002], [1.283, 11.255, 11.088], [7.732, 10.427, 10.697], [7.706, 13.917, 1.874], [4.782, 9.323, 12.213], [12.913, 13.301, 11.36], [6.199, 7.765, 8.811], [12.405, 1.0, 8.096], [3.092, 10.449, 0.053], [3.634, 13.113, 2.148], [4.662, 6.049, 2.137]], "Se": [[7.24, 9.889, 8.279], [13.581, 1.031, 10.262], [13.925, 9.764, 10.064], [13.466, 2.04, 3.591], [12.709, 9.816, 13.167], [3.691, 12.906, 14.059], [4.379, 3.048, 14.136], [5.194, 9.322, 0.186], [2.938, 5.651, 3.784], [11.597, 11.659, 1.878], [14.292, 0.092, 1.891], [2.782, 2.642, 12.019], [10.297, 0.951, 4.173], [5.562, 11.856, 5.96], [13.49, 5.31, 10.497], [3.432, 11.009, 3.218], [4.98, 7.928, 5.628], [13.57, 8.186, 4.064], [9.594, 11.653, 11.288], [9.01, 5.659, 9.066], [3.663, 6.623, 0.048], [11.216, 14.198, 12.922], [12.754, 9.722, 1.175], [3.35, 0.726, 10.736], [0.304, 3.89, 2.893], [4.001, 7.655, 7.883], [3.993, 3.465, 7.08], [8.004, 8.346, 11.876], [13.055, 3.728, 5.842], [10.936, 1.991, 2.134], [6.456, 3.181, 9.814], [9.204, 5.425, 2.236], [5.561, 11.391, 11.233], [8.528, 12.615, 3.788], [0.908, 3.913, 6.557], [10.486, 13.838, 8.412], [1.123, 1.429, 13.339], [9.5, 1.145, 9.788], [13.145, 5.352, 1.772], [5.952, 7.379, 11.214], [6.205, 13.614, 8.779], [10.32, 7.667, 9.006], [13.034, 12.815, 3.252], [7.294, 6.087, 7.538], [0.184, 12.433, 12.812], [4.379, 4.153, 9.318], [2.354, 9.42, 12.265], [7.864, 2.628, 6.791], [0.812, 7.009, 7.497], [11.463, 7.85, 12.724], [2.584, 4.506, 0.179], [12.523, 7.251, 7.855], [0.148, 10.616, 6.263], [7.794, 6.133, 3.976], [2.075, 12.45, 9.159], [10.627, 10.292, 6.029], [10.379, 3.445, 11.328], [1.192, 6.165, 9.721], [7.587, 4.619, 13.232], [9.165, 13.392, 6.148], [6.945, 0.422, 12.493], [1.561, 10.483, 1.841], [13.688, 2.879, 13.653], [9.922, 4.946, 13.152], [8.428, 2.464, 4.54], [12.008, 6.508, 3.427], [13.901, 0.006, 6.552], [4.046, 13.657, 5.575], [8.832, 1.604, 0.918], [3.288, 9.945, 8.49], [6.315, 7.655, 2.9], [5.526, 3.75, 2.102], [1.97, 0.329, 2.991], [2.239, 1.919, 7.028], [11.662, 3.222, 7.674], [6.521, 11.249, 3.944], [13.156, 6.199, 12.643], [5.481, 0.405, 2.456], [2.948, 7.868, 4.484], [5.634, 0.921, 4.912], [9.305, 8.218, 4.918], [7.752, 12.017, 0.466], [12.536, 11.64, 9.401]]}}, "notes_on_the_results": {"why_null": "Values of youngs_modulus_gpa, bulk_modulus_gpa and shear_modulus_gpa that aren't known to be sound are left out."}, "run_times": ["melt and quench on a learned NEP in LAMMPS, and an anneal on PET-MAD-S 1.6, of which only 4 hot melts are used here, 6 runs (97 to 104 atoms): 1,029 to 1,109 s each on 4 vCPUs (AMD EPYC).", "r²SCAN+rVV10 dynamics in the DFT code, for one of a quench's four stages, 16 runs (97 to 104 atoms): 178 to 256 s each on one H100.", "r²SCAN+rVV10 relaxation, 4 runs (97 to 104 atoms): 461 to 911 s each on 8 vCPUs (Intel Xeon).", "r²SCAN optical spectrum and HSE06 levels in the DFT code, 4 runs (97 to 104 atoms): 125 to 194 s each on 16 vCPUs (AMD EPYC).", "r²SCAN+rVV10 elastic constants in the DFT code, with the ions' moves proposed by the learned potential PET-MAD-S 1.6, 4 runs (97 to 104 atoms): 212 to 613 s each on 16 vCPUs (AMD EPYC, Intel Xeon).", "r²SCAN response to a field in the DFT code, 2 runs (97 to 103 atoms): 19 to 28 s each on one H100.", "r²SCAN+rVV10 force constants in the DFT code, along moves proposed by the learned potential PET-MAD-S 1.6, 2 runs (97 to 103 atoms): 228 to 296 s each on 16 vCPUs (AMD EPYC, Intel Xeon)."]}